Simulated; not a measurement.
{"formula": "C8H14", "space_group": "P2_1/c", "property": "relaxed structure and formation energy", "method": {"name": "r²SCAN+rVV10", "program": "dft", "known_error": "On molecular and organic crystals with hydrogen in our tests, none with a Hubbard U, it put 14 formation energies 0.1 eV per atom below their measured enthalpies, and made volumes 5% too small, on average. Its competing phases and elements may have used any of our builds. Put on one zero, their energies agreed within 0.13 meV per atom in nine of ten, but about one magnetic run in fifty ended in another state."}, "notes": ["A learned potential took the relaxation's first steps, and DFT finished it. No distortion of lower symmetry was looked for, except any that an order of spins or orbitals brings, so the crystal may be unstable against one.", "The hull is built from a list of measured and predicted phases of these elements, in the same method. Most of those were relaxed by a learned potential and then loosely by DFT, which in a few left the potential's cell as it was.", "The formation energy leaves out zero-point energy, which matters with so much hydrogen.", "The cohesive energy is relative to free atoms, and not to free molecules.", "An organic compound can lie far above the hull and still keep, since its bonds change only over high barriers.", "The groups are judged by their atoms' distances, and leave out bonds to metals.", "A label such as C1 counts that element's sites, in the structure's order.", "The formation energy is relative to graphite and H₂ molecules.", "Our list of phases has no other structure of this formula, so none was compared.", "In a crystal of molecules, the gap in r²SCAN+rVV10 was typically 35 to 45% narrower than by G₀W₀ in our tests."], "values": {"formation_energy_eV_per_atom": -0.075, "energy_above_hull_meV_per_atom": 130, "cohesive_energy_eV_per_atom": 4.37, "band_gap_eV": 4.87, "gap_is_direct": false, "least_direct_gap_eV": 5.04, "density_g_per_cm3": 1.01, "volume_Å3_per_atom": 8.22, "magnetic_order": "none", "covalent_groups_of_non_metals_per_formula_unit": {"C8H14": 1}, "dimensions_of_bonding": 0, "is_polar": false, "nearest_neighbours_Å": {"C–H": 1.08}, "neighbours": {"C1 and C2": "2 H at 1.10 Å (106 to 107° apart) and 2 C at 1.49 to 1.53 Å (C–C–C 112 to 113°)", "C3": "1 H at 1.09 Å and 2 C at 1.33 and 1.49 Å (C–C–C 124°)", "C4": "2 H at 1.08 and 1.09 Å (117° apart) and 1 C at 1.33 Å", "H1, H2, H3, H4, H5, H6 and H7": "1 C at 1.08 to 1.10 Å"}, "lowest_mixture_of_other_formulas": [{"formula": "CH4", "space_group": "I-43m", "share_of_atoms": 0.795, "formation_energy_eV_per_atom": -0.258, "structure_is_from": "the Materials Project"}, {"formula": "C", "share_of_atoms": 0.204}], "energy_above_that_mixture_meV_per_atom": 130}, "measured": ["Measured at 150 K: a = 9.321 Å, b = 4.914 Å, c = 8.755 Å and β = 99.51° (Bond, Chemical Communications, 2002; COD 7111225). The relaxed volume is 8.5% smaller. In the measured cell, the relaxed fractional coordinates put every atom but H within 0.09 Å of its measured place, and every H within 0.24 Å. A measured place of H is often rough, above all where it was found with X-rays, which hardly see H and put it too near the atom that it is bonded to.", "Measured: volume 8.99 Å³/atom (150 K, diffraction)."], "structure": {"cell": {"a": 9.213, "b": 4.808, "c": 8.303, "beta": 100.3}, "sites": [["C", "4e", 0.0401, 0.067, 0.4375], ["C", "4e", 0.1947, 0.5533, 0.9418], ["C", "4e", 0.2743, 0.0898, 0.3238], ["C", "4e", 0.3941, 0.2456, 0.3672], ["H", "4e", 0.0256, 0.5419, 0.1855], ["H", "4e", 0.0491, 0.2082, 0.9601], ["H", "4e", 0.1849, 0.7761, 0.913], ["H", "4e", 0.2269, 0.0665, 0.1944], ["H", "4e", 0.2587, 0.536, 0.066], ["H", "4e", 0.4441, 0.2299, 0.9951], ["H", "4e", 0.4478, 0.1489, 0.7783]], "relaxed_in": "r²SCAN+rVV10", "before_relaxation": {"source": "a measured one from the Crystallography Open Database", "space_group": "P2_1/c", "cell": {"a": 9.321, "b": 4.914, "c": 8.755, "beta": 99.51}, "sites": [["C", "4e", 0.04, 0.0662, 0.4406], ["C", "4e", 0.1921, 0.5503, 0.9411], ["C", "4e", 0.2705, 0.0869, 0.3266], ["C", "4e", 0.3862, 0.2388, 0.3614], ["H", "4e", 0.0163, 0.548, 0.162], ["H", "4e", 0.0487, 0.237, 0.9624], ["H", "4e", 0.1828, 0.748, 0.9153], ["H", "4e", 0.229, 0.068, 0.219], ["H", "4e", 0.2481, 0.537, 0.0452], ["H", "4e", 0.4298, 0.236, 0.971], ["H", "4e", 0.4345, 0.174, 0.7813]]}}, "notes_on_the_results": {"notes": ["Its volume ends 9% smaller than in the measured structure from which it began. The calculation leaves out thermal and zero-point expansion.", "The strongest bonds, judged by their lengths, form separate C₈H₁₄ groups, and the shortest contact between those is H–H at 2.34 Å. Between atoms other than H it is C–C at 3.56 Å.", "No moments survive from a start with parallel spins.", "The band gap is indirect, from a point near k = (0.5, 0.44, 0) to a point near k = (0.36, 0, −0.47). The least direct gap lies at a point near k = (0.5, 0.1, 0). Here k is in the reciprocal axes of the conventional cell."]}, "run_times": {"relaxation_and_ground_state": ["The learned potential PET-MAD, first guess at the structure, which DFT may not use (44 atoms): 15 s on 4 vCPUs (Intel Xeon).", "r²SCAN+rVV10 single point (44 atoms, 24 k-points, spin-polarised): 5 s on 16 vCPUs (AMD EPYC).", "r²SCAN+rVV10 relaxation, 3 runs (44 atoms): from 6 s (32 k-points, 2 steps) to 18 s (24 k-points, 18 steps) on 16 vCPUs (AMD EPYC), summing to 34 s.", "r²SCAN+rVV10 single point with band energies, 3 runs (44 atoms, 32 k-points): from 5 s (bands at 86 k-points) to 8 s (bands at 43 k-points) on 16 vCPUs (AMD EPYC), summing to 19 s.", "Together these used 16 vCPU-minutes."]}}